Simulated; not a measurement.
{"film": "amorphous In–Ga–Zn oxide (In:Ga:Zn = 2:1:3)", "defect": "one added F", "series": "Added F atoms in amorphous In–Ga–Zn oxide (In:Ga:Zn = 2:1:3), from site to site", "method": "Plane-wave PAW DFT in our DFT code, at the one k-point (¼, ¼, ¼) and at the film's own fixed lattice. r²SCAN found the structures, with the middle of a smooth cutoff at 330 eV in the searches and then at 540 eV. HSE06, DD-PBE0 and HISS are single points at those structures, at 510 eV. DD-PBE0 has 1/ε∞ = 0.26 of exact exchange, by the film's calculated ε∞, and HISS is a double range-separated hybrid. An even number of electrons was relaxed without spin, and then tested for a lower magnetic state in r²SCAN, but not in the hybrids. \"HSE06, relaxed\" is no single point, but has each structure converged again in HSE06. At each charge DFT relaxed starting structures about the site. Where a first round of those gave a form of the wanted sort, with an even number of electrons, a learned potential proposed more. The lowest form of that sort was taken, which needn't be the lowest in the cell. Where hops were searched, it then settled, step by step, into any lower minimum that it reaches with its charge kept, either over less than 0.2 eV or, if that minimum is no hop away, by a way no higher than its lowest hop. The film wasn't annealed about it. Only the ion F⁻ was searched, between the film's atoms or in the place of an O that it pushes out. The first starts lay within about 3.5 Å of the chosen O, and were followed wherever they relaxed to. A formation energy has the Fermi level at the same method's conduction edge, counts F from ½F₂ at rest, and has Kumagai and Oba's correction for a charge's images. The edges are from a 2×2×2 mesh through Γ. Electrons that spread over more than a quarter of the atoms are the band's, and give no value. Atoms' charges and spins, lengths and harmonic wavenumbers are r²SCAN's, the last with all but the defect's own atoms held. A free energy adds the ideal gases, those atoms' modes and an O₂'s spin states, less the chosen O's three modes for each O of the film that those atoms include or replace, and no other change in the film's vibrations or edges. To see whether the glass itself had relaxed, each of r²SCAN's forms was undone and relaxed, which can miss a gain. A form one hop away wasn't, and may include one. It's the end of a hop that was recorded, and others may end lower. In, Ga and Zn count as bonded to O, F or N within 2.65, 2.35 and 2.5 Å, and to Cl within 0.35 more. Two anions are bonded within 2.1 Å, or 2.3 with Cl. A metal's count of O leaves out an added O₂. Its bond to O is broken or made if it passes that length by 0.15 Å on both sides. Coordinates are in Å from the middle of the defect's anions, or from the O that has most of a lone hole, as are a form's distances to the chosen site and to other forms. The film's change leaves out any atom that is added or taken out, with its bonds.", "film's_making": "The film is modelled by 7 cubic, periodic and stoichiometric cells of 162 atoms, with no surface and no hydrogen of their own. A learned potential cooled each from a melt, at 10 K/ps from 1,900 to 700 K, at no pressure. 3 more of this film's cells were dropped for beginning to crystallise. r²SCAN relaxed the cells to zero pressure, though a cube keeps a shear stress of about 1 GPa, and aged them: it put a vacancy (neutral, and +2) or a proton at each O, or a hydride beside each metal atom, relaxed, undid that and relaxed again, and kept any form that was over 0.04 eV lower with no O–O or metal–metal bond. A wider search can still find lower ones. A sputtered or ALD film isn't made so, and its structure may differ.", "known_errors": "At 30 sites of ten such defects in three compositions, r²SCAN's search was repeated with up to twice the starts and other random shakes. Of their 55 forms, 51 kept their energy within 0.05 eV. The other four differed by 0.3 to 0.5 eV (20 to 35% of r²SCAN's mean gap), two each way, so a search can miss a lower form. In cells four times as large, relaxed again in r²SCAN at the lower cutoff and with no new search, 55 formation energies moved by 0.13 eV, and 39 levels by 0.12 (root mean squares; both about 9% of that gap). Those of charged added O, of two holes and of two trapped electrons moved by up to 0.5. At the same structures, 16 r²SCAN levels differed in VASP by 0.04 eV, and 47 formation energies by 0.08 (root mean squares; 3 and 6% of that gap).", "lab_check": "No energy or level of this defect in an amorphous film was compared with a measurement, so those and their trends with composition are unchecked. In crystals, the enthalpies of making ZnF₂ and GaF₃ from their metals' oxides and F₂, with O₂ given off, were compared with measured ones, at 298 K and with r²SCAN's harmonic modes. HSE06's were 2.5% off (0.05 eV for each F; a root mean square), within our bar of 0.2 eV, r²SCAN's and DD-PBE0's 3%, and HISS's 6%. HSE06's gap of amorphous InGaZnO₄ is 21% under measured ones, and DD-PBE0's and HISS's are 8 to 9% over.", "cell": {"atoms": "In24 Ga12 Zn36 O90", "side_Å": 12.71, "film's_density_g/cm³": 6.06}, "site": "cell 5, site 154, an O that was chosen at random, apart from its cell's others", "cell's_gap_eV": {"r²SCAN": 1.19, "HSE06": 2.26, "DD-PBE0": 3.05, "HISS": 3.2, "HSE06, relaxed": 2.31}, "calculated_static_permittivity_in_the_correction": 14.4, "charges": [{"charge": "−1", "starting_structures": "45", "it_is": "a fluoride ion", "its_anions": [{"atom": "F", "its_metals_(and_how_many_O_each_has)": "Zn at 1.94 Å (3 O), In at 2.35 Å (5 O)", "Bader_charge_e": -0.81}], "from_the_chosen_site_Å": 3.46, "film's_change": {"furthest_move": "O by 0.49 Å"}, "atoms_within_3.5_Å_xyz": "F 0.00 0.00 0.00; Zn -0.23 0.57 1.84; In -0.74 -2.09 -0.77; O -1.85 -0.53 -1.71; O 0.97 -2.33 0.61; O 2.91 -0.14 -0.42; Ga -1.21 1.01 -2.50; O 1.75 0.80 2.31; O 0.69 0.79 -2.85; In 2.45 -1.07 1.46; O -0.79 2.36 1.84; O -0.57 -1.02 2.87; In 2.10 -0.66 -2.26; O 0.81 -2.28 -2.23; Zn 2.47 2.03 1.00; O -0.90 2.71 -1.75; Zn -1.33 3.13 0.24; O -1.71 -2.74 1.15", "its_own_atoms'_wavenumbers_cm⁻¹": [387, 225, 182], "formation_energy_eV": {"r²SCAN": -2.82, "HSE06": -2.8, "DD-PBE0": -3.17, "HISS": -3.44, "HSE06, relaxed": -2.83}, "of_which_the_images'_correction_in_r²SCAN_eV": 0.11, "to_add_for_a_free_energy_eV": {"against": "1 bar of F₂", "100 °C": 0.32, "250 °C": 0.44}}], "note_on_the_runs": "A run of rough relaxations has up to four, with the time of all and the steps of the longest.", "run_times": ["rough r²SCAN relaxations of a search, in our DFT code, 13 runs (162 to 163 atoms): 80 to 1,602 s each on 4 vCPUs (AMD EPYC, Intel Xeon).", "relaxations with a learned potential, and not DFT (163 atoms): 5 s on one shared H100.", "r²SCAN relaxation and single point, in our DFT code, 2 runs (162 to 163 atoms): 178 to 1,463 s each on 8 vCPUs (AMD EPYC, Intel Xeon).", "single points in HSE06, DD-PBE0, HISS, with the search for lower states, in our DFT code (163 atoms): 77 s on one H100.", "HSE06 relaxation and single point, in our DFT code (163 atoms): 24 s on one H100.", "r²SCAN force constants by finite differences, in our DFT code, 2 runs (162 to 163 atoms): 195 to 325 s each on 8 vCPUs (AMD EPYC, Intel Xeon).", "the molecule F₂ in each method, with its modes, in our DFT code (2 atoms): 148 s on 8 vCPUs (AMD EPYC).", "rough r²SCAN relaxations of a search, in our DFT code (162 atoms): 36 s on 8 vCPUs (AMD EPYC).", "single points in HSE06, DD-PBE0, HISS, with the search for lower states, in our DFT code (162 atoms): 1,589 s on 16 vCPUs (Intel Xeon).", "HSE06 relaxation and single point, in our DFT code (162 atoms): 527 s on 16 vCPUs (Intel Xeon).", "single points in r²SCAN, HSE06, DD-PBE0, HISS, with the search for lower states, in our DFT code (162 atoms): 7,338 s on 32 vCPUs (Intel Xeon).", "single points in HSE06, with the search for lower states, in our DFT code (162 atoms): 39 s on one H100."]}